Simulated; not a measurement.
{"formula": "Na2MnTe3", "space_group": "C2/m", "property": "band gap", "method": {"name": "HSE06, without phonons or spin–orbit coupling", "program": "dft", "known_error": "In our tests HSE06 and r²SCAN disagreed on which magnets are half-metals, as on Co₂MnSi and Co₂FeSi, and we have no test of one spin's gap against measurement."}, "notes": ["HSE06 exaggerates a metal's splitting of the spins, and can make a half-metal of one that really has no such gap, or no moments.", "The calculation keeps the crystal's symmetry, so it could miss a gap that needs orbitals or charges to order, or atoms to pair.", "The remaining notes are on the crystal's structure and ground state.", "r²SCAN+rVV10 can give a metal moments that are too large, or that the real one lacks, and can choose the wrong order."], "structure": {"cell": {"a": 7.276, "b": 12.603, "c": 7.664, "beta": 108.79}, "sites": [["Na", "2a", 0, 0, 0], ["Na", "2d", 0, 0.5, 0.5], ["Na", "4g", 0, 0.3498, 0], ["Mn", "4h", 0, 0.1674, 0.5], ["Te", "4i", 0.1983, 0, 0.7111], ["Te", "8j", 0.2391, 0.189, 0.2899]], "relaxed_in": "r²SCAN+rVV10", "starting_structure": "a calculated one from the Alexandria database"}, "values": {"band_gap_eV": 0.0, "gap_of_one_spin_eV": 2.45}, "ground_state": {"method": "r²SCAN+rVV10", "program": "dft", "energy_above_hull_meV_per_atom": 68, "band_gap_eV": 0.0, "band_gap_with_spin_orbit_eV": 0.0, "magnetic_order": "ferromagnetic"}, "notes_on_the_results": {"notes": ["The valence and conduction bands overlap, by at least 0.45 eV.", "It is a half-metal in HSE06: the minority spin has a gap of 2.45 eV, with the Fermi level about 0.4 eV above the gap's lower edge.", "In r²SCAN+rVV10 it is a half-metal too.", "The remaining notes are on the crystal's structure and ground state.", "Spin–orbit coupling takes the ground state's density of states at the Fermi level from 0.21 to 0.27 per eV per atom."]}, "run_times": {"this_property": ["HSE06 single point with band energies (12 atoms, 45 k-points, bands at 13 k-points, spin-polarised): 1.8 min on 16 vCPUs (Intel Xeon).", "HSE06 single point with band energies (12 atoms, 45 k-points, bands at 13 k-points, spin-polarised): 76 s on 32 vCPUs (Intel Xeon).", "PBEsol+U single point, 2 runs (12 atoms, 8 k-points, spin-polarised): 8 to 10 s each on 4 vCPUs (Intel Xeon).", "PBEsol+U search for the lowest filling of the orbitals (12 atoms, 8 k-points, spin-polarised, light settings): 13 s on 4 vCPUs (Intel Xeon).", "Together these used 71 vCPU-minutes."]}}